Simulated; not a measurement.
{"formula": "C2H3BF4LiN", "space_group": "P2_1/c", "property": "electric field gradients and quadrupole couplings", "method": {"name": "r²SCAN+rVV10", "program": "dft", "known_error": "In our tests on 74 crystals, 83 quadrupole couplings of various elements lay typically 10% from the measured ones, and within 25% four times in five, though small ones can be far off."}, "notes": ["The gradients are for atoms at rest. Vzz is the tensor's principal value of largest size. A coupling is the size of eQVzz/h, for the isotope's tabulated quadrupole moment Q (Stone, IAEA, INDC(NDS)-0833, 2021). A site's number counts its element's sites in the structure's order.", "Our tests had no ²H, and no ¹⁴N in a molecule. Where water or a CH₃, NH₃ or NH₄ group turns, a measured coupling is an average, and can be far smaller.", "The remaining notes are on the crystal's structure and ground state.", "The gap in r²SCAN+rVV10 is typically 20 to 30% too narrow, by our tests."], "structure": {"cell": {"a": 7.588, "b": 8.522, "c": 8.064, "beta": 97.06}, "sites": [["Li", "4e", 0.0885, 0.1116, 0.2662], ["B", "4e", 0.2011, 0.0812, 0.6426], ["C", "4e", 0.2857, 0.6139, 0.5453], ["C", "4e", 0.3851, 0.7255, 0.4606], ["N", "4e", 0.2071, 0.5246, 0.6143], ["H", "4e", 0.2946, 0.7011, 0.8788], ["H", "4e", 0.4738, 0.6631, 0.3867], ["H", "4e", 0.4648, 0.7012, 0.0518], ["F", "4e", 0.067, 0.1885, 0.6739], ["F", "4e", 0.1385, 0.5712, 0.1724], ["F", "4e", 0.2283, 0.0928, 0.4735], ["F", "4e", 0.3562, 0.1111, 0.7444]], "relaxed_in": "r²SCAN+rVV10", "starting_structure": "a measured one from the Crystallography Open Database"}, "values": {"sites": {"Li": {"Vzz_1e21_V_per_m2": -0.112, "asymmetry": 0.71, "isotope": "7Li", "quadrupole_coupling_size_MHz": 0.108, "highest_NQR_line_MHz": 0.058}, "B": {"Vzz_1e21_V_per_m2": -0.38, "asymmetry": 0.18, "Vzz_axis": "towards a neighbouring F", "isotope": "11B", "quadrupole_coupling_size_MHz": 0.375, "highest_NQR_line_MHz": 0.189}, "C1": {"Vzz_1e21_V_per_m2": -4.37, "asymmetry": 0.0}, "C2": {"Vzz_1e21_V_per_m2": 2.21, "asymmetry": 0.08}, "N": {"Vzz_1e21_V_per_m2": -6.64, "asymmetry": 0.01, "isotope": "14N", "quadrupole_coupling_size_MHz": 3.28, "highest_NQR_line_MHz": 2.47}, "H1": {"Vzz_1e21_V_per_m2": 2.77, "asymmetry": 0.04, "isotope": "2H", "quadrupole_coupling_size_MHz": 0.191, "highest_NQR_line_MHz": 0.145}, "H2": {"Vzz_1e21_V_per_m2": 2.78, "asymmetry": 0.04, "isotope": "2H", "quadrupole_coupling_size_MHz": 0.192, "highest_NQR_line_MHz": 0.146}, "H3": {"Vzz_1e21_V_per_m2": 2.79, "asymmetry": 0.04, "isotope": "2H", "quadrupole_coupling_size_MHz": 0.193, "highest_NQR_line_MHz": 0.147}, "F1": {"Vzz_1e21_V_per_m2": 14.4, "asymmetry": 0.12}, "F2": {"Vzz_1e21_V_per_m2": 14.2, "asymmetry": 0.12}, "F3": {"Vzz_1e21_V_per_m2": 14.8, "asymmetry": 0.04}, "F4": {"Vzz_1e21_V_per_m2": 14.5, "asymmetry": 0.06}}}, "ground_state": {"method": "r²SCAN+rVV10", "program": "dft", "energy_above_hull_meV_per_atom": 178, "magnetic_order": "none"}, "notes_on_the_results": {"notes": ["By Löwdin's projections, B's p orbital along the axis of Vzz holds 0.52 electrons, and the two across it 0.51 each on average. These counts move charge from anions to cations, so they compare only between sites with like neighbours, and to about 0.03 electron. In our tests an imbalance of under 0.2 electron followed the gradient poorly.", "The remaining notes are on the crystal's structure and ground state.", "Its volume ends 9% smaller than in the measured structure from which it began. The calculation leaves out thermal and zero-point expansion."]}, "run_times": {"this_property": ["r²SCAN+rVV10 single point with electric field gradients (48 atoms, 90 k-points): 20 s on 16 vCPUs (AMD EPYC).", "r²SCAN+rVV10 single point (48 atoms, 90 k-points): 40 s on 16 vCPUs (AMD EPYC).", "Together these used 16 vCPU-minutes."]}}